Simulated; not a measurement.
{"formula": "RhSi2O(PO4)3", "space_group": "P321", "property": "orbital make-up of the electronic states", "method": {"name": "r²SCAN, with Löwdin's projections of the states", "program": "our DFT code", "known_error": "In our tests on 61 crystals, our DFT code and VASP agreed within 0.05 eV on a centre and 1 point on a share nine times in ten, but another choice of orbitals often changes a share by 10 to 60% of itself, and typically moves a centre by 0.1 eV, or by 0.3 for an early metal's d and 0.7 for a metal's p."}, "notes": ["Our DFT code projects the states on free atoms' orbitals, made orthogonal by Löwdin's method, and our own script averages over energy, so counts and shares are approximate.", "A shell's centre is the mean energy of the middle 80% of its filled states, over all its element's atoms, and its marks are the means around their 10% and 90% points. Its count includes its share of the bonds, so a formally empty shell has one too.", "Energies are from the valence-band top, and states are counted down to −12 eV. A shell may have gaps between its marks, so its centre is a mean and needn't be a level. Weight in a distant band can pull a mark far out, and the centre too.", "The shares of the highest filled and the lowest empty state are means over any states that are degenerate with them. Those within 0.3 eV can differ, since a flatter band nearby can outweigh that state.", "The rest of the states lies in shells that aren't named, such as most elements' outer s, or in no orbital, as between the atoms. Most metals' empty p shells aren't projected on, so their neighbours' counts and shares take in part of that weight.", "The remaining notes are on the crystal's structure and ground state.", "In our tests on compounds of Rh, Ir, Pd, Pt or Au with oxygen or a halogen, the gap in r²SCAN was typically 30 to 50% narrower than HSE06's, which may itself be too wide."], "caution": "Some of these results are doubtful; see the notes after them.", "structure": {"cell": {"a": 8.124, "c": 8.752}, "sites": [["Rh", "2c", 0, 0, 0.2455], ["Si", "2d", "1/3", "2/3", 0.1343], ["Si", "2d", "1/3", "2/3", 0.4991], ["P", "3e", 0.2871, 0, 0], ["P", "3f", 0.7193, 0, 0.5], ["O", "2d", "1/3", "2/3", 0.3171], ["O", "6g", 0.0986, 0.8601, 0.3734], ["O", "6g", 0.1029, 0.2438, 0.8775], ["O", "6g", 0.1462, 0.4818, 0.0726], ["O", "6g", 0.153, 0.6755, 0.5693]], "relaxed_in": "r²SCAN", "starting_structure": "a calculated one from the Materials Project"}, "values": {"filled_shells": {"Rh 4d": {"electrons_per_atom": 7.2, "centre_eV": -1.89, "lower_mark_eV": -6.7, "upper_mark_eV": -0.1}, "Si 3p": {"electrons_per_atom": 0.9, "centre_eV": -7.86, "lower_mark_eV": -10.7, "upper_mark_eV": -4.5}, "P 3p": {"electrons_per_atom": 1.0, "centre_eV": -7.14, "lower_mark_eV": -9.9, "upper_mark_eV": -3.5}, "O 2p": {"electrons_per_atom": 4.9, "centre_eV": -4.86, "lower_mark_eV": -8.9, "upper_mark_eV": -2.4}}, "shares_within_0.3_eV_of_the_valence_band_top_percent": {"Rh 4d": 66, "O 2p": 31, "P 3p": 1, "the rest": 3}, "shares_within_0.3_eV_of_the_conduction_band_bottom_percent": {"Rh 4d": 61, "O 2p": 25, "P 3p": 3, "the rest": 11}, "shares_of_the_highest_filled_state_percent": {"Rh 4d": 61, "O 2p": 36, "P 3p": 1, "the rest": 1}, "shares_of_the_lowest_empty_state_percent": {"Rh 4d": 60, "O 2p": 23, "P 3p": 6, "the rest": 11}}, "ground_state": {"method": "r²SCAN", "program": "our DFT code", "energy_above_hull_meV_per_atom": 6, "magnetic_order": "none"}, "notes_on_the_results": {"notes": ["What a shell has below the lowest energy that is counted, as in the 2s bands of N, O and F, is left out, so its count can be short. That limit may run through a band here, so the marks and centres of Si 3p may depend on it."]}, "run_times": {"this_property": ["Our DFT code, r²SCAN single point with density of states (38 atoms, 48 k-points, 448-point k-mesh for the density of states): 61 s on 16 vCPUs (AMD EPYC)."]}}